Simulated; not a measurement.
{"formula": "Lu3B5O12", "space_group": "Pmna", "property": "effective masses", "method": {"name": "r²SCAN without spin–orbit coupling or phonons, as the bare bands' conductivity masses, averaged over each edge's carriers at 300 K", "program": "The DFT code and BoltzTraP2 26.3.1", "known_error": "We have no test on bands as narrow as its holes', whose masses depend strongly on the functional, and whose real carriers often hop as small polarons, while in our tests the electrons' masses of 12 semiconductors were 8% off HSE06's."}, "notes": ["A carrier's mass is the harmonic mean over directions.", "The distance to the next band is the least at one k-point, among the states within 0.1 eV of the edge.", "r²SCAN puts lutetium's filled 4f level too high, so it may form the valence top here or mix into it, where a real crystal's doesn't.", "Coordinates of k are in the reciprocal axes of the conventional cell.", "The remaining notes are on the crystal's structure and ground state.", "The measured crystal that matches it was made under high pressure, and may be only metastable at normal pressure.", "The gap in r²SCAN is typically 20 to 30% too narrow, by our tests."], "values": {"electron_mass_mₑ": 1.1, "electron_masses_by_direction_mₑ": {"along a": 0.99, "along b": 1.2, "along c": 1.2}, "electron_density_of_states_mass_mₑ": 1.1, "effective_density_of_conduction_states_at_300_K_per_cm3": 2.7e+19, "conduction_bottom_at": "Γ", "distance_to_the_next_conduction_band_eV": 0.15, "hole_mass_mₑ": 7.4, "hole_masses_by_direction_mₑ": {"along c": 3.4, "along a": 17, "along b": 20}, "hole_density_of_states_mass_mₑ": 8.6, "effective_density_of_valence_states_at_300_K_per_cm3": 6.3e+20, "valence_top_at": "near k = (0, 0.38, 0)", "distance_to_the_next_valence_band_eV": 0.0}, "structure": {"cell": {"a": 12.728, "b": 4.573, "c": 12.424}, "sites": [["Lu", "4e", 0.1322, 0, 0], ["Lu", "8i", 0.1354, 0.0028, 0.3064], ["B", "4f", 0.3384, 0.5, 0], ["B", "4h", 0, 0.4575, 0.3736], ["B", "4h", 0, 0.4628, 0.1492], ["B", "8i", 0.2019, 0.4677, 0.8491], ["O", "4g", 0.25, 0.66, 0.25], ["O", "4h", 0, 0.2394, 0.6398], ["O", "4h", 0, 0.242, 0.0697], ["O", "4h", 0, 0.3043, 0.2613], ["O", "8i", 0.0949, 0.3396, 0.855], ["O", "8i", 0.0959, 0.335, 0.4257], ["O", "8i", 0.2041, 0.2215, 0.1517], ["O", "8i", 0.2331, 0.3087, 0.5644]], "relaxed_in": "r²SCAN", "starting_structure": "a measured one from the Crystallography Open Database"}, "ground_state": {"method": "r²SCAN", "program": "dft", "energy_above_hull_meV_per_atom": 0, "magnetic_order": "none"}, "run_times": {"this_property": ["r²SCAN single point with band energies, 8 runs (80 atoms, 12 k-points): from 42 s (bands at 21 k-points) to 4.5 min (bands at 146 k-points) on 16 vCPUs (Intel Xeon), summing to 23 min.", "BoltzTraP2, band interpolation and Boltzmann transport (80 atoms, 18 bands, 302 irreducible k-points): 11 s on 4 vCPUs (AMD EPYC).", "Together these used 6.1 vCPU-hours."]}}